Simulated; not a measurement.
{"formula": "Ba2InGa3Al4", "space_group": "P-4m2", "property": "orbital make-up of the electronic states", "method": {"name": "r²SCAN, with Löwdin's projections of the states", "program": "our DFT code", "known_error": "In our tests on 61 crystals, our DFT code and VASP agreed within 0.05 eV on a centre and 1 point on a share nine times in ten, but another choice of orbitals often changes a share by 10 to 60% of itself, and typically moves a centre by 0.1 eV, or by 0.3 for an early metal's d and 0.7 for a metal's p."}, "notes": ["Our DFT code projects the states on free atoms' orbitals, made orthogonal by Löwdin's method, and our own script averages over energy, so counts and shares are approximate.", "A shell's centre is the mean energy of the middle 80% of its filled states, over all its element's atoms, and its marks are the means around their 10% and 90% points. Its count includes its share of the bonds, so a formally empty shell has one too.", "Energies are from the Fermi level, and states are counted down to −17 eV. A shell may have gaps between its marks, so its centre is a mean and needn't be a level. Weight in a distant band can pull a mark far out, and the centre too.", "Densities of states are of both spins, and are converged to about 5%, except beside narrow peaks and in dips. Those at the Fermi level are averaged over about 0.1 eV, so beside a steep edge they take in its tail.", "The rest of the states lies in shells that aren't named, such as most elements' outer s, or in no orbital, as between the atoms. Most metals' empty p shells aren't projected on, so their neighbours' counts and shares take in part of that weight.", "The empty d shell of Ba is projected on for the shares, and not for the counts.", "The d shell of Ba is wide enough to take in part of the neighbours' states, so its weight at the Fermi level can be too high.", "These states are calculated without spin–orbit coupling, which would split Ba 5p and In 5p."], "values": {"filled_shells": {"Ba 5p": {"electrons_per_atom": 5.9, "centre_eV": -13.76, "lower_mark_eV": -13.9, "upper_mark_eV": -12.5}, "In 5s": {"electrons_per_atom": 1.1, "centre_eV": -5.92, "lower_mark_eV": -8.9, "upper_mark_eV": -2.0}, "In 5p": {"electrons_per_atom": 2.3, "centre_eV": -3.2, "lower_mark_eV": -8.2, "upper_mark_eV": -0.8}, "Ga 4s": {"electrons_per_atom": 1.1, "centre_eV": -6.56, "lower_mark_eV": -8.9, "upper_mark_eV": -2.7}, "Ga 4p": {"electrons_per_atom": 2.5, "centre_eV": -2.86, "lower_mark_eV": -7.0, "upper_mark_eV": -0.8}, "Al 3p": {"electrons_per_atom": 2.2, "centre_eV": -3.29, "lower_mark_eV": -8.6, "upper_mark_eV": -0.8}}, "states_at_the_fermi_level_per_eV_per_atom": 0.21, "mean_states_per_eV_per_atom_in_ranges_from_the_fermi_level": {"−1.5 to 0 eV": 0.37, "−0.3 to 0 eV": 0.22, "0 to 0.3 eV": 0.21, "0 to 1.5 eV": 0.38}, "shares_at_the_fermi_level_percent": {"Al 3p": 29, "Ga 4p": 29, "Ba 5d": 16, "In 5p": 7, "Ga 4s": 4, "In 5s": 2, "the rest": 14}, "states_at_the_fermi_level_per_eV_per_atom_of_its_element": {"Ba 5d": 0.17, "In 5s": 0.036, "In 5p": 0.14, "Ga 4s": 0.026, "Ga 4p": 0.2, "Al 3p": 0.15}}, "structure": {"cell": {"a": 4.612, "c": 11.104}, "sites": [["Ba", "2g", 0, 0.5, 0.2544], ["In", "1a", 0, 0, 0], ["Ga", "1b", 0.5, 0.5, 0], ["Ga", "2g", 0, 0.5, 0.6272], ["Al", "1c", 0.5, 0.5, 0.5], ["Al", "1d", 0, 0, 0.5], ["Al", "2g", 0, 0.5, 0.8635]], "relaxed_in": "r²SCAN", "starting_structure": "a calculated one from the Alexandria database"}, "ground_state": {"method": "r²SCAN", "program": "our DFT code", "energy_above_hull_meV_per_atom": 25, "magnetic_order": "none"}, "notes_on_the_results": {"notes": ["Within 1.5 eV of the Fermi level the density of states, per eV and atom and averaged over about 0.1 eV, is highest (0.57) at the lower end of that range. Within 1.5 eV of the Fermi level it is lowest (0.18) at −0.05 eV."]}, "run_times": {"this_property": ["Our DFT code, r²SCAN single point with density of states, 2 runs (10 atoms, 256 k-points, 1,176-point k-mesh for the density of states): 27 to 30 s each on 16 vCPUs (AMD EPYC).", "Of these, the runs added for the analysis of the shells (methods run: r²SCAN) used 8.0 vCPU-minutes.", "Of these, the runs added for the analysis of the Fermi level (methods run: r²SCAN) used 7.2 vCPU-minutes.", "A calculation may also rest on runs that weren't added for it."]}}